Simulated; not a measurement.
{"material": "Pm-3m ScPt(110) on P6₃/mmc PtSn(10-10)", "family": "joints between two conductors", "design": {"substrate": "PtSn", "film": "ScPt", "fit": 1}, "method": "One abrupt interface between two stoichiometric slabs in vacuum, at 0 K, with the film strained to the substrate. Indices are on the axes of each space group's standard setting. Each crystal was relaxed beforehand in r²SCAN+rVV10 in VASP. The learned potential PET-MAD ranked its faces and endings, and with D3 chose the arrangement, and but for magnetic metals and some other magnets set the film's thinning and inner displacements and each slab's far face, which DFT holds as they are. r²SCAN+rVV10 in our DFT code (PAW, 480 eV, dipole correction) relaxed up to 6 Å on each side of the interface, and the same atoms of each slab alone, for up to three pairs of endings. The values are those of the pair with the highest work of separation less the cost of its two cuts, which is the potential's less what the bare slabs gain in DFT.", "check_against_measurements": {"summary": "The works were compared with published values for 30 pairs. The 6 pairs of solid elements, whose values rest on estimated surface energies, were 0.27 J/m² off (root mean square), but the 24 of a metal on a carbide, nitride or boride, mostly measured as liquid drops and then raised by 28% (the median by which the solid metals' calculated surface energies exceed their liquids' measured surface tensions), were 1.3 J/m² too high on average, and their differences hardly beat predicting none (1.15 against 1.26 J/m²). The work functions of 41 faces, nearly all of elements, were 0.31 eV off, and 0.11 eV too low on average. Works between other compounds, and the distance, are unchecked. About a fifth of the library was added after this comparison: most of its magnets, ordered alloys and semimetals, every crystal of over 24 atoms, and those with Pr, Nd or a noble gas.", "properties": {"work of separation": {"bar": "missed, with an error in a change of 1.18 J/m², against a bar of 0.45 and 1.44 for predicting no change", "least_change_taken_as_resolved": "1.45 J/m²"}, "contact potential": {"bar": "missed, with an error in a change of 0.41 eV, against a bar of 0.30 and 0.82 for predicting no change", "least_change_taken_as_resolved": "0.45 eV"}}}, "warnings": ["Nothing tests how far the two crystals would react in time, or whether this interface could be grown. Other faces, endings or oxygen contents can give very different values."], "substrate": {"formula": "PtSn", "space_group": "P6_3/mmc", "lattice_lengths_A": [4.128, 4.128, 5.466], "face": "(10-10)", "cells_in_the_ending": 1, "outer_planes_before_relaxing": "Sn, Pt₂ at 1.2 Å, Sn at 2.4 Å", "on_the_relaxed_bare_face": "each element's outermost atom lies at a depth of 0.0 Å for Sn and 1.1 Å for Pt", "bare_work_function_eV": 4.53}, "film": {"formula": "ScPt", "space_group": "Pm-3m", "lattice_lengths_A": [3.282, 3.282, 3.282], "face": "(110)", "cells_in_the_ending": 1, "outer_planes_before_relaxing": "ScPt, ScPt at 2.3 Å", "on_the_relaxed_bare_face": "each element's outermost atom lies at a depth of 0.0 Å for Sc and 0.3 Å for Pt", "note": "The lattice lengths are the unstrained crystal's, and the bare levels the strained film's.", "bare_work_function_eV": 3.72}, "fit": "3 cells of ScPt(110) on 2 of PtSn(10-10), with [1-11] along [0001], in 45.1 Å² and 62 atoms; the film is strained by +2.7% and −3.8% in the plane and +0.7% along its normal", "values": {"work_of_separation_J_per_m2": 2.21, "shortest_distance_across_A": 2.61, "contact_potential_eV": -0.82}, "standard_errors": {}, "definitions": {"work_of_separation_J_per_m2": "The energy to part the interface into two relaxed slabs, with the film still strained.", "shortest_distance_across_A": "The shortest distance between an atom of the substrate and one of the film.", "contact_potential_eV": "The film's work function less the substrate's, on the bare faces that join."}, "search": ["the learned potential PET-MAD, with D3's dispersion, relaxed 32 placings, and has a work of separation of 2.31 J/m² for this one", "PtSn ends, before relaxing and in one cell of its face, in Sn, Pt₂ at 1.2 Å, Sn at 2.4 Å", "ScPt ends, before relaxing and in one cell of its face, in ScPt, ScPt at 2.3 Å"], "other_endings": [], "bonding": "shortest distance across 2.61 Å (Pt–Sn, the film's atom first); contacts within 1.17 times their covalent radii and 0.7 Å of both atoms' shortest: Pt–Sn 4.4 per nm² at 2.61–2.66 Å, Pt–Pt 2.2 per nm² at 2.89 Å, Sc–Pt 13.3 per nm² at 2.93–3.47 Å, Sc–Sn 8.9 per nm² at 2.94–3.06 Å", "structure": {"cell_A": [[0.0, 5.466, 0.0], [-8.256, 0.0, 0.0], [0.0, 0.0, 38.4]], "symbols": "Sn Pt Pt Sn Sn Pt Pt Sn Sn Pt Pt Sn Sn Pt Pt Sn Sn Pt Pt Sn Sn Pt Pt Sn Sn Pt Pt Sn Sn Pt Pt Sn Sc Pt Sc Pt Sc Pt Sc Pt Sc Pt Sc Pt Sc Pt Sc Pt Sc Pt Sc Pt Sc Pt Sc Pt Sc Pt Sc Pt Sc Pt", "substrate_atoms": 32, "positions_from_the_learned_potential_A": [[-4.13, 1.37, 7.27], [-2.07, 5.45, 8.33], [-2.07, 2.76, 8.33], [-0.0, 4.1, 9.46], [-2.06, 1.37, 10.66], [-4.13, 5.47, 11.84], [-4.13, 2.73, 11.84], [-2.06, 4.1, 13.02], [-4.13, 1.37, 14.21], [-2.03, 5.46, 15.38], [-2.05, 2.73, 15.4], [-0.01, 4.08, 16.69], [-1.98, 1.33, 17.74], [-3.98, 0.05, 19.0], [-4.23, 2.68, 18.69], [-2.15, 3.74, 19.77], [-0.0, 1.37, 7.27], [-6.2, 5.45, 8.33], [-6.2, 2.76, 8.33], [-4.13, 4.1, 9.46], [-6.19, 1.37, 10.66], [-0.0, 5.47, 11.84], [-0.0, 2.73, 11.84], [-6.19, 4.1, 13.02], [-8.26, 1.37, 14.21], [-6.23, 5.45, 15.38], [-6.21, 2.72, 15.4], [-4.12, 4.17, 16.48], [-6.26, 1.24, 17.75], [-0.16, 5.44, 19.26], [-8.14, 2.62, 19.1], [-6.12, 4.25, 19.72], [-8.05, 3.95, 31.13], [-8.05, 1.21, 30.85], [-6.67, 0.3, 28.75], [-1.18, 4.86, 28.79], [-8.04, 3.96, 26.45], [-8.04, 1.22, 26.45], [-6.68, 0.22, 24.13], [-1.26, 4.94, 24.1], [-8.14, 3.89, 21.81], [-7.91, 1.18, 21.93], [-2.55, 0.3, 31.13], [-2.55, 3.03, 30.85], [-1.17, 2.13, 28.75], [-3.93, 1.22, 28.79], [-2.54, 0.31, 26.45], [-2.54, 3.05, 26.45], [-1.08, 2.14, 24.16], [-3.91, 1.23, 24.05], [-2.41, 0.55, 21.6], [-2.66, 3.12, 22.24], [-5.3, 2.13, 31.13], [-5.3, 4.86, 30.85], [-3.92, 3.95, 28.75], [-6.68, 3.04, 28.79], [-5.29, 2.14, 26.45], [-5.29, 4.87, 26.45], [-3.95, 3.97, 24.29], [-6.55, 2.9, 23.93], [-5.25, 2.01, 21.5], [-5.13, 4.87, 22.1]], "relaxed_positions_A": [[-4.13, 1.37, 7.27], [-2.07, 5.45, 8.33], [-2.07, 2.76, 8.33], [-0.0, 4.1, 9.46], [-2.06, 1.37, 10.66], [-4.13, 5.47, 11.84], [-4.13, 2.73, 11.84], [-2.06, 4.1, 13.02], [-4.13, 1.37, 14.21], [-2.02, 5.46, 15.38], [-2.06, 2.73, 15.41], [-0.0, 4.08, 16.7], [-1.98, 1.32, 17.76], [-3.97, 0.06, 19.03], [-4.27, 2.68, 18.7], [-2.17, 3.73, 19.78], [-0.0, 1.37, 7.27], [-6.2, 5.45, 8.33], [-6.2, 2.76, 8.33], [-4.13, 4.1, 9.46], [-6.19, 1.37, 10.66], [-0.0, 5.47, 11.84], [-0.0, 2.73, 11.84], [-6.19, 4.1, 13.02], [-8.26, 1.37, 14.21], [-6.22, 5.45, 15.37], [-6.21, 2.72, 15.4], [-4.13, 4.17, 16.5], [-6.29, 1.24, 17.76], [-0.18, 5.48, 19.37], [-8.14, 2.67, 19.09], [-6.13, 4.28, 19.72], [-8.09, 3.9, 31.18], [-8.09, 1.16, 30.9], [-6.71, 0.25, 28.8], [-1.21, 4.81, 28.85], [-8.08, 3.9, 26.51], [-8.08, 1.17, 26.51], [-6.68, 0.26, 24.15], [-1.21, 4.84, 24.23], [-8.16, 3.9, 21.82], [-7.91, 1.22, 21.95], [-2.58, 0.25, 31.18], [-2.58, 2.98, 30.9], [-1.2, 2.07, 28.8], [-3.96, 1.16, 28.85], [-2.57, 0.26, 26.51], [-2.57, 2.99, 26.51], [-1.1, 2.08, 24.19], [-3.91, 1.23, 24.19], [-2.44, 0.51, 21.65], [-2.67, 3.07, 22.26], [-5.33, 2.07, 31.18], [-5.34, 4.8, 30.9], [-3.96, 3.9, 28.8], [-6.71, 2.99, 28.85], [-5.33, 2.08, 26.51], [-5.33, 4.82, 26.51], [-3.97, 3.97, 24.29], [-6.62, 2.97, 24.0], [-5.23, 2.07, 21.55], [-5.13, 4.94, 22.09]], "largest_force_eV_per_A": 0.072}, "run_times": ["structure search with the learned potential PET-MAD and D3 (62 atoms): 140 s on 16 vCPUs (AMD EPYC).", "r²SCAN+rVV10 relaxation of a slab in our DFT code, 3 runs (30 to 62 atoms): 50 to 442 s each on 16 vCPUs (Intel Xeon).", "r²SCAN+rVV10 single point of a slab in our DFT code, 3 runs (30 to 62 atoms): 29 to 139 s each on 16 vCPUs (Intel Xeon)."]}